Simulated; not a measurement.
{"formula": "MgZr3Ti", "space_group": "C2/m", "property": "optical response and colour of a metal", "method": {"name": "r²SCAN", "program": "dft", "known_error": "In our tests on 21 metals, its reflectance near 633 nm missed the measured one by 4 percentage points in the median, but by 19 to 28 in copper, TiN and AuAl₂, and in an earlier test by 38 in VN."}, "notes": ["The spectrum is that of independent particles, without local fields or spin–orbit coupling. The free electrons' damping isn't calculated, but taken as 0.1 eV. The transitions between bands are smeared by 0.1 eV, and their lifetimes, which would smooth peaks and dips, are left out.", "A reflectance is a flat surface's at normal incidence, and the colour is that of its mirror reflection in daylight. They and ε are means over polarisations. The film is free-standing and has that mean ε, and the sunlight is AM1.5G. The sphere is far smaller than the wavelength, and a value for a range is a mean over photon energy.", "The lowest plasmon is taken as the first energy at which ε₁ rises through zero with an ε₂ under 2, or under 5 if that zero is sharp. The strongest peak of energy loss can lie far higher. Over 8 eV ε₁ often grazes zero, so the plasmon can be many eV wide, and another zero could have counted. Its energy hasn't been tested against measurement."], "values": {"unscreened_plasma_energy_of_free_electrons_eV": 2.36, "least_unscreened_plasma_energy_over_polarisations_eV": 1.76, "polarisation_of_plasmon_and_onset": "in the direction in which the crystal conducts best", "lowest_plasmon_eV": 15.19, "interband_onset_eV": null, "reflectance_percent": {"450 nm": 59, "550 nm": 59, "633 nm": 60, "650 nm": 61}, "permittivity_at_633_nm": {"ε1": -3.5, "ε2": 25}, "interband_ε2": {"0.5 eV": 72, "0.75 eV": 59, "1 eV": 51, "1.25 eV": 43, "1.5 eV": 34, "2 eV": 24, "3 eV": 15, "5 eV": 6.2}, "plasmonic_quality_−ε1/ε2_at_633_nm": 0.14, "colour_CIELAB": {"L*": 82, "a*": 0, "b*": 1, "C*": 1}, "sunlight_absorbed_by_an_opaque_piece_percent": 38, "daylight_through_a_10_nm_film_percent": 18, "width_of_hyperbolic_range_eV": 0.0, "absorption_of_a_small_sphere_in_water_um2_per_um3": {"400 to 700 nm": 13, "700 to 1350 nm": 3.8}, "mean_interband_ε2_from_800_to_2500_nm": 50}, "structure": {"cell": {"a": 19.591, "b": 3.141, "c": 7.349, "beta": 104.71}, "sites": [["Mg", "4i", 0.0185, 0, 0.2156], ["Zr", "4i", 0.1861, 0, 0.3785], ["Zr", "4i", 0.3769, 0, 0.988], ["Zr", "4i", 0.4092, 0, 0.4078], ["Ti", "4i", 0.2168, 0, 0.8243]], "relaxed_in": "r²SCAN", "starting_structure": "a calculated one from the Alexandria database"}, "ground_state": {"method": "r²SCAN", "program": "dft", "energy_above_hull_meV_per_atom": 57, "magnetic_order": "none"}, "notes_on_the_results": {"notes": ["The free electrons' plasma energy is 2.36 eV (2.8 along b, 2.4 at 25° from c and 1.8 at 10° from a). The plasmon is given for light polarised in the direction in which the crystal conducts best. That polarisation's ε₁ first rises through zero at 0.68 eV, but with an ε₂ of 50 that is too damped to count as a plasmon. The lowest zero that is sharp, or has little loss, is the plasmon at 15.19 eV.", "For light polarised in the direction in which the crystal conducts best, the ε₂ of the transitions between bands is already over 1 at 0.3 eV, the lowest energy that is looked at, so no onset is given. A clear window, in which it stays under 1 just above the plasmon, is looked for only where the plasmon lies under 5 eV.", "At 633 nm, by axis, ε is −6.8 + 22i at 39° from a, −4.1 + 25i along b and 0.25 + 27i at 24° from c.", "The absorption of a small sphere of it in water has no strong, clear peak between 0.5 and 5 eV, but rises to 85 μm² per μm³ by 5 eV. The sphere's plasmon needs ε₁ near −3.5 and a small ε₂.", "From 0.93 eV to 1.43 eV, ε₁ is negative for one polarisation and positive for another, and that is the widest of several such stretches. But to count as hyperbolic it has to be larger in size than ε₂ in both, and no such range is 0.05 eV wide. Within that stretch it comes nearest at 1.16 eV, where ε is −11 + 50i at 33° from a and 9.3 + 43i along b."]}, "run_times": {"this_property": ["r²SCAN single point with independent-particle optics (10 atoms, 320 k-points, 160-point k-mesh for the optics, 163 bands, k·p interpolation between the k-points): 40 s on 16 vCPUs (AMD EPYC)."]}}